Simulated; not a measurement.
{"formula": "CsAg2YCl6", "space_group": "R3", "property": "band gap", "method": {"name": "HSE06, without phonons or spin–orbit coupling, but for the values that name the coupling", "program": "dft", "known_error": "In our tests on 80 compounds of Cu or Ag, HSE06 missed the measured gap by 0.35 eV on average, and was usually too narrow."}, "notes": ["HSE06's band edges were sought on its k-mesh, at points where the ground state's bands lie at or near their edges, and where its own levels pointed to a narrower gap. So a place that symmetry doesn't fix is usually taken from those bands, and is only rough.", "Coordinates of k are in the reciprocal axes of the conventional cell."], "structure": {"cell": {"a": 7.016, "c": 19.463}, "sites": [["Cs", "3a", 0, 0, 0], ["Ag", "3a", 0, 0, 0.2057], ["Ag", "3a", 0, 0, 0.7327], ["Y", "3a", 0, 0, 0.5423], ["Cl", "9b", 0.0022, 0.3474, 0.1386], ["Cl", "9b", 0.136, 0.796, 0.2978]], "relaxed_in": "r²SCAN+rVV10", "starting_structure": "a calculated one from the Alexandria database"}, "values": {"band_gap_eV": 3.88, "gap_type": "indirect", "valence_top_at": "near k = (0, 0, 0.5)", "conduction_bottom_at": "Γ", "least_direct_gap_eV": 3.95, "least_direct_gap_at": "near k = (0, 0, 0.17)", "band_gap_with_spin_orbit_eV": 3.83}, "ground_state": {"method": "r²SCAN+rVV10", "program": "dft", "energy_above_hull_meV_per_atom": 58, "band_gap_eV": 2.89, "magnetic_order": "none"}, "notes_on_the_results": {"notes": ["At their nearest, the two edges' k-points lie 0.16 Å⁻¹ apart.", "The gap with spin–orbit coupling is HSE06's, less the 0.05 eV that the coupling takes from the gap in r²SCAN on this structure."]}, "run_times": {"this_property": ["HSE06 single point with band energies (10 atoms, 50 k-points, bands at 4 k-points): 52 s on 16 vCPUs (Intel Xeon).", "r²SCAN single point, 2 runs (10 atoms): 11 s (50 k-points) and 30 s (162 k-points) on 4 vCPUs (Intel Xeon).", "r²SCAN single point with band energies, 3 runs (10 atoms, 50 k-points): from 14 s (bands at 7 k-points) to 38 s (bands at 41 k-points) on 4 vCPUs (Intel Xeon), summing to 70 s.", "r²SCAN+SOC single point with band energies (10 atoms, 50 k-points, with a search for the band edges over many further k-points): 78 s on 16 vCPUs (Intel Xeon).", "Together these used 42 vCPU-minutes.", "Of these, the runs added for a study of the band edges with spin–orbit coupling (methods run: r²SCAN, r²SCAN+SOC) used 28 vCPU-minutes.", "A calculation may also rest on runs that weren't added for it."]}}